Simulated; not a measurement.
{"formula": "Cs2CdSnSe4", "space_group": "I-42m", "property": "refractive index and optical absorption", "method": {"name": "r²SCAN+rVV10 by independent particles, moved to HSE06's gap, without excitons, local fields, phonons or spin–orbit coupling", "program": "dft", "known_error": "In our tests on 54 crystals with direct gaps over 1.2 eV, it missed the refractive index measured below the gap by 3% on average, while Abbe numbers were about a quarter too high, and absorption near the edge was often only half the measured."}, "notes": ["The onsets share the error of HSE06's gap. In our tests on 150 semiconductors to which it gave 1 to 4 eV, HSE06 missed the measured gap by 0.3 eV on average, and was up to about 1 eV too narrow in ionic ones.", "The remaining notes are on the crystal's structure and ground state.", "The gap in r²SCAN+rVV10 is typically 20 to 30% too narrow, by our tests.", "With spin–orbit coupling a gap in r²SCAN+rVV10 is usually too narrow, so it needn't be nearer the real one than the gap without."], "caution": "Some of these results are doubtful; see the notes after them.", "structure": {"cell": {"a": 8.569, "c": 7.143}, "sites": [["Cs", "4c", 0, 0.5, 0], ["Cd", "2a", 0, 0, 0], ["Sn", "2b", 0, 0, 0.5], ["Se", "8i", 0.1596, 0.1596, 0.2657]], "relaxed_in": "r²SCAN+rVV10", "starting_structure": "a calculated one, made by putting other elements into a structure from the Materials Project or the Crystallography Open Database and relaxing it with the learned potential PET-OMat"}, "values": {"refractive_index_at_long_wavelengths": 2.28, "electronic_permittivity": 5.21, "refractive_index_at_589_nm": 2.44, "refractive_index_at_589_nm_by_polarisation": {"across c": 2.36, "along c": 2.59}, "birefringence_at_long_wavelengths": 0.195, "birefringence_at_589_nm": 0.222, "abbe_number": null, "onset_of_direct_absorption_at_1_per_μm_eV": 2.71, "onset_above_band_gap_eV": 0.04, "onset_of_direct_absorption_at_10_per_μm_eV": 3.26, "direct_absorption_at_589_nm_per_μm": 0, "efficiency_of_an_ideal_solar_cell_0.5_μm_thick_by_direct_absorption_percent": 8.3}, "ground_state": {"method": "r²SCAN+rVV10", "program": "dft", "energy_above_hull_meV_per_atom": 0, "magnetic_order": "none"}, "notes_on_the_results": {"notes": ["Every transition is moved up by 0.52 eV, which makes the least direct gap 2.68 eV, as in HSE06. That is also its band gap.", "The transition across r²SCAN+rVV10's least direct gap, at Γ, is allowed: its Kane energy 2|p|²/m is 3.51 eV, as a mean over polarisations (5.3 across c and 0.00 along c). That is summed over the 2 transitions within about 0.03 eV of the lowest.", "Some polarisation reaches 1 per μm at 2.69 eV, and at 3.17 eV all of them do, a spread of 0.48 eV. By axis, it is first reached at 2.69 eV across c and 3.17 eV along c.", "Up to 10 eV, the mean ε₂, smoothed by 0.1 eV, has 5 peaks, of which the lowest in energy and the most prominent are 3.6 at 3.5 eV, 3.6 at 4.0 eV, 9.7 at 5.4 eV and 7.7 at 6.9 eV.", "The mean index rises by 0.1632 from 656 to 486 nm, for an Abbe number of 8.8, which doesn't count, since the crystal absorbs at or near those wavelengths.", "Sunlight (AM1.5G) offers 4.2 mA/cm² above the band gap of 2.68 eV, of which a film 500 nm thick on a mirror, with no reflection at its front, absorbs 3.8. With only the radiative loss of a perfect absorber with that gap, a film's efficiency would be 8.3%.", "Spin–orbit coupling, which is left out, narrows the least direct gap by 0.16 eV, and may move the onsets by as much."]}, "run_times": {"this_property": ["HSE06 single point with band energies (8 atoms, 32 k-points, bands at 1 k-point): 19 s on 16 vCPUs (AMD EPYC).", "r²SCAN+rVV10 single point with independent-particle optics (8 atoms, 4×4×4 k-mesh, 104 bands, k·p interpolation between the k-points): 61 s on 4 vCPUs (Intel Xeon).", "r²SCAN+rVV10 single point with independent-particle optics (8 atoms, 4×4×4 k-mesh, 1 k-point for the optics, 17 empty bands): 30 s on 4 vCPUs (Intel Xeon).", "Together these used 11 vCPU-minutes."]}}